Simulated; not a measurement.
{"formula": "Ca2YMg", "space_group": "P4mm", "property": "Bader charges", "method": {"name": "r²SCAN, with Bader's analysis of the density", "program": "our DFT code", "known_error": "In our tests on over 100 crystals, our DFT code's and VASP's mean charges of an element differed by 0.01 e in the median, and by about 0.3 e at most, in perchlorates, where our DFT code's match a calculation with all the electrons."}, "notes": ["Sites are numbered by element in the order of the structure's list, and are given only where an element's atoms differ by 0.05 e or more.", "A range is over the atoms of one site, which the magnetic order or its distortion makes unlike.", "A Bader charge is not an oxidation state: in a salt it's usually smaller, and in an alloy it also counts how the atoms share the space.", "Our own script averages the atoms' charges, and gives any maximum of the density on a bond between two like atoms of a non-metal or metalloid to those atoms.", "Electrons between the atoms, as in an electride, count as an atom's unless the density has a maximum there.", "The remaining notes are on the crystal's structure and ground state.", "r²SCAN can give a metal moments that are too large, or that the real one lacks, and can choose the wrong order."], "caution": "The crystal's structure or ground state is in some doubt; see the notes after the results.", "values": {"mean_charges_e": {"Ca": 0.97, "Y": -0.3, "Mg": -1.65}, "charges_of_unlike_sites_e": {"Ca1": 1.0, "Ca2": {"from": 0.91, "to": 0.98}, "Mg": {"from": -1.74, "to": -1.56}}, "mean_basin_volumes_Å3": {"Ca": 23.5, "Y": 45.4, "Mg": 47.2}}, "structure": {"cell": {"a": 3.837, "c": 9.491}, "sites": [["Ca", "1a", 0, 0, 0], ["Ca", "1b", 0.5, 0.5, 0.3095], ["Y", "1a", 0, 0, 0.5848], ["Mg", "1b", 0.5, 0.5, 0.7812]], "relaxed_in": "r²SCAN", "starting_structure": "a calculated one from the Alexandria database"}, "ground_state": {"method": "r²SCAN", "program": "our DFT code", "energy_above_hull_meV_per_atom": 54, "magnetic_order": "antiferromagnetic"}, "notes_on_the_results": {"notes": ["The remaining notes are on the crystal's structure and ground state.", "In its magnetic order, a distortion shifts atoms by up to 0.02 Å, which is averaged out in the structure that is given."]}, "run_times": {"this_property": ["Our DFT code, r²SCAN single point with Bader charges (16 atoms, 512 k-points, spin-polarised): 5.1 min on 16 vCPUs (AMD EPYC)."]}}